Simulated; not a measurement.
{"formula": "InAlS3", "space_group": "Cmc2_1", "property": "lattice thermal conductivity", "of": {"temperature_K": 600}, "method": {"name": "the phonons' Boltzmann equation with three-phonon, four-phonon and isotope scattering, and wave-like tunnelling between branches, on forces from r²SCAN+rVV10", "program": "The DFT code, phono3py 4.13 and FourPhonon 1.3, with our own scripts for the force constants", "known_error": "In our test of r²SCAN+rVV10 near 300 K on 14 crystals of layers or chains, and none of molecules, it was typically a factor of 1.4 from the measured value, and mostly too high."}, "notes": ["The crystal is taken as perfectly ordered, and any mixing of its elements on one kind of site, as in a solid solution, would usually lower the conductivity, and greatly if their masses differ widely.", "The conductivity is a mean over directions, for the perfect lattice as it is at 0 K, whether or not that survives to this temperature.", "The force constants were fitted to the forces in 142 randomly displaced supercells, with Born charges found by perturbation theory with r²SCAN.", "The strongest bonds set the cubic forces' share, which says little of a loosely held atom.", "The carriers' medians are weighted by the heat that each mode carries, and that of the free path needn't be the product of the other two. These medians follow whichever modes still carry the heat, so more scattering can raise them.", "Branches are counted from the lowest at each wavevector.", "The phonons' mesh has 918 wavevectors, and a listed mode's share of the heat is that of all its equivalent wavevectors together. The modes nearest Γ also stand for the longer waves that the mesh misses, so their shares, and those of the lowest frequencies, depend on the mesh.", "Tunnelling between branches is in the conductivity, and is left out of the shares of the heat and of the medians.", "An element's sites are numbered in the order in which the structure lists them.", "Wavevectors q are in the reciprocal axes of the conventional cell. After ≡ comes the shortest equivalent one.", "The remaining notes are on the crystal's structure and ground state.", "The gap in r²SCAN+rVV10 is typically 20 to 30% too narrow, by our tests."], "caution": "Some of these results are doubtful; see the notes after them.", "values": {"conductivity_W_per_m_K": 1.7, "conductivity_by_axis_W_per_m_K": {"a": 2.3, "b": null, "c": null}, "isotopically_pure_conductivity_W_per_m_K": 1.7, "conductivity_in_100_nm_grains_W_per_m_K": 1.5, "frequency_below_which_heat_is_carried_in_100_nm_grains_cm-1": {"50%": 67, "90%": 157}, "percent_of_heat_by_the_lowest_three_branches_in_100_nm_grains": 48, "lattice_thermal_diffusivity_mm2_per_s": 0.9, "isochoric_heat_capacity_MJ_per_m3_K": 1.92, "heat_carriers": {"median_free_path_nm": 13, "median_speed_km_per_s": 2.5, "median_lifetime_ps": 3.9, "percent_of_heat_capacity_that_carries_half_the_heat": 1.1}, "frequency_below_which_heat_is_carried_cm-1": {"50%": 59, "90%": 133}, "percent_of_heat_by_frequency_cm-1": {"0 to 25": 19, "25 to 50": 26, "50 to 75": 16, "75 to 100": 22, "100 to 125": 7, "125 to 150": 2, "150 to 175": 1, "175 to 200": 1, "200 to 225": 1, "225 to 250": 1, "over 250": 5}, "percent_of_heat_by_branch": {"1": 16, "2": 18, "3": 20, "4": 9, "5": 11, "6": 13, "7 to 30": 13}, "modes_that_carry_the_most_heat": [{"branch": 3, "at": "q = (0, 1/3, 0)", "equivalent_wavevectors": 2, "frequency_cm-1": 20, "speed_km_per_s": 2.9, "lifetime_ps": 39, "percent_of_heat": 2.0}, {"branch": 1, "at": "q = (1/17, 1/3, 0)", "equivalent_wavevectors": 4, "frequency_cm-1": 17, "speed_km_per_s": 2.6, "lifetime_ps": 30, "percent_of_heat": 2.0}, {"branch": 2, "at": "q = (1/17, 1/3, 1/9)", "equivalent_wavevectors": 8, "frequency_cm-1": 30, "speed_km_per_s": 3.0, "lifetime_ps": 13, "percent_of_heat": 1.9}, {"branch": 2, "at": "q = (0, 1/3, 1/9)", "equivalent_wavevectors": 4, "frequency_cm-1": 22, "speed_km_per_s": 2.5, "lifetime_ps": 30, "percent_of_heat": 1.9}, {"branch": 2, "at": "q = (1/17, 0, 0)", "equivalent_wavevectors": 2, "frequency_cm-1": 15, "speed_km_per_s": 2.9, "lifetime_ps": 46, "percent_of_heat": 1.9}, {"branch": 2, "at": "q = (1/17, 0, 1/9)", "equivalent_wavevectors": 4, "frequency_cm-1": 27, "speed_km_per_s": 3.3, "lifetime_ps": 16, "percent_of_heat": 1.7}, {"branch": 1, "at": "q = (0, 0, 1/9)", "equivalent_wavevectors": 2, "frequency_cm-1": 11, "speed_km_per_s": 2.2, "lifetime_ps": 54, "percent_of_heat": 1.5}, {"branch": 3, "at": "q = (1/17, 1/3, 0)", "equivalent_wavevectors": 4, "frequency_cm-1": 33, "speed_km_per_s": 4.3, "lifetime_ps": 8.1, "percent_of_heat": 1.5}], "heat_capacity_weighted_anharmonic_linewidth_percent_of_frequency": 6.9, "cubic_forces_at_classical_thermal_displacements_percent_of_harmonic": 23, "four_phonon_percent_of_heat_carrying_phonons_scattering": 14, "tunnelling_percent_of_conductivity": 16}, "structure": {"cell": {"a": 3.756, "b": 18.111, "c": 6.151}, "sites": [["In", "4a", 0, 0.1163, 0], ["Al", "4a", 0, 0.3294, 0.0484], ["S", "4a", 0, 0.1085, 0.3883], ["S", "4a", 0, 0.2328, 0.7684], ["S", "4a", 0, 0.4346, 0.2968]], "relaxed_in": "r²SCAN+rVV10", "starting_structure": "a calculated one from the Alexandria database"}, "ground_state": {"method": "r²SCAN+rVV10", "program": "dft", "energy_above_hull_meV_per_atom": 77, "magnetic_order": "none"}, "notes_on_the_results": {"notes": ["The lowest value by direction isn't settled, since much of it is tunnelling between modes, which this method overestimates across weakly bound layers or chains. So only the highest counts as a value.", "The conductivity would be 16% higher without four-phonon scattering, and 1% lower in the relaxation-time approximation.", "Our own correction for the longest sound waves, which phono3py's mesh samples poorly, gives 9% of the conductivity.", "The grains' walls are taken to scatter every phonon. The conductivity in grains includes 0.28 W/(m K) of tunnelling, which was calculated again with the walls' scattering added to the modes' widths.", "Tunnelling isn't calculated again for the mean values without four-phonon scattering and with one isotope of each element, but is held at 0.28 W/(m K).", "By the fitted force constants, the lowest optical mode at Γ is 44 cm⁻¹, moving the atoms mostly along b, with 78% of its kinetic energy on In and 21% on S (11% on S2); and the lowest mode of the waves that double the cell, at the zone-boundary point q = (1, 0, 0) ≡ (0, 1, 0), is 16 cm⁻¹, moving the atoms mostly along c, with 49% of its kinetic energy on In, 39% on S (14% on S1 and 14% on S3) and 11% on Al. Under 40 cm⁻¹ the fit can be off by tens of cm⁻¹, and can hide a weak instability. A mode can be low because its atoms are heavy, so these shares needn't show which atom is held most loosely.", "At 600 K its phonons are strongly damped. Heat then also shifts their frequencies, which is left out, and can change the value by a third or more.", "A separate calculation of its harmonic spectrum, by frozen waves, found no imaginary mode at its own wavevectors.", "The remaining notes are on the crystal's structure and ground state.", "Another structure of this formula, one from the Materials Project in space group P6_1, lies 73 meV per atom below the crystal."]}, "run_times": {"this_property": ["Drawing of randomly displaced supercells: 1 s on 4 vCPUs (AMD EPYC).", "r²SCAN+rVV10 single point, 146 runs: from 6 s (30 atoms, 12 k-points) to 38 s (50 atoms, 10 k-points) on 16 vCPUs (AMD EPYC), summing to 24 min.", "r²SCAN DFPT permittivity and Born charges with their ground state (10 atoms, 80 k-points, further k-points of its own for the field's response): 17 s on 16 vCPUs (AMD EPYC).", "phono3py and FourPhonon, phonon Boltzmann transport with three-phonon scattering and randomly sampled four-phonon processes, after a fit of force constants to given forces (10 atoms, 918 three-phonon q-points): 5.1 min on 16 vCPUs (AMD EPYC).", "Together these used 7.7 vCPU-hours."]}}